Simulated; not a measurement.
{"formula": "MgTiPd6", "space_group": "P4/mmm", "property": "electric field gradients and quadrupole couplings", "method": {"name": "r²SCAN", "program": "our DFT code", "known_error": "In our tests on 74 crystals, 83 quadrupole couplings of various elements lay typically 10% from the measured ones, and within 25% four times in five, though small ones can be far off."}, "notes": ["The gradients are for atoms at rest. Vzz is the tensor's principal value of largest size. A coupling is the size of eQVzz/h, for the isotope's tabulated quadrupole moment Q (Stone, IAEA, INDC(NDS)-0833, 2021). A site's number counts its element's sites in the structure's order."], "caution": "Some of these results are doubtful; see the notes after them.", "structure": {"cell": {"a": 3.916, "c": 7.812}, "sites": [["Mg", "1a", 0, 0, 0], ["Ti", "1b", 0, 0, 0.5], ["Pd", "1c", 0.5, 0.5, 0], ["Pd", "1d", 0.5, 0.5, 0.5], ["Pd", "4i", 0, 0.5, 0.2573]], "relaxed_in": "r²SCAN", "starting_structure": "a calculated one from the Alexandria database"}, "values": {"sites": {"Mg": {"Vzz_1e21_V_per_m2": 0.23, "asymmetry": 0.0, "isotope": "25Mg", "quadrupole_coupling_size_MHz": 1.09, "highest_NQR_line_MHz": 0.326}, "Ti": {"Vzz_1e21_V_per_m2": -0.42, "asymmetry": 0.0, "Vzz_axis": "along c", "isotope": "49Ti", "quadrupole_coupling_size_MHz": 2.54, "highest_NQR_line_MHz": 0.543}, "Pd1": {"Vzz_1e21_V_per_m2": -3.24, "asymmetry": 0.0, "isotope": "105Pd", "quadrupole_coupling_size_MHz": 51.7, "highest_NQR_line_MHz": 15.5}, "Pd2": {"Vzz_1e21_V_per_m2": -7.85, "asymmetry": 0.0, "isotope": "105Pd", "quadrupole_coupling_size_MHz": 125, "highest_NQR_line_MHz": 37.6}, "Pd3": {"Vzz_1e21_V_per_m2": -5.76, "asymmetry": 0.17, "isotope": "105Pd", "quadrupole_coupling_size_MHz": 91.9, "highest_NQR_line_MHz": 27.4}}}, "ground_state": {"method": "r²SCAN", "program": "our DFT code", "energy_above_hull_meV_per_atom": 0, "magnetic_order": "none"}, "notes_on_the_results": {"notes": ["The gradient at Pd1, Pd2 and Pd3 is what is left of large parts that cancel. In our repeats of gradients over 0.3 × 10²¹ V/m² that passed our other checks, our DFT code's and VASP's sizes differed by over a quarter at 3 of 36 sites of Pd and 12 of 55 of Pt.", "At Mg, Pd1, Pd2 and Pd3, a coarser mesh of k-points may change the gradient by up to a quarter, or by 0.04 × 10²¹ V/m² where it is small."]}, "run_times": {"this_property": ["Our DFT code, r²SCAN single point with electric field gradients (8 atoms, 3,150 k-points): 17 s on 16 vCPUs (AMD EPYC).", "Our DFT code, r²SCAN single point with electric field gradients (8 atoms, 1,536 k-points): 36 s on 4 vCPUs (AMD EPYC).", "Together these used 6.9 vCPU-minutes."]}}